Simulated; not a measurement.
{"formula": "Mg5Rh4Ga2", "space_group": "P-1", "property": "orbital make-up of the electronic states", "method": {"name": "r²SCAN, with Löwdin's projections of the states", "program": "our DFT code", "known_error": "In our tests on 61 crystals, our DFT code and VASP agreed within 0.05 eV on a centre and 1 point on a share nine times in ten, but another choice of orbitals often changes a share by 10 to 60% of itself, and typically moves a centre by 0.1 eV, or by 0.3 for an early metal's d and 0.7 for a metal's p."}, "notes": ["Our DFT code projects the states on free atoms' orbitals, made orthogonal by Löwdin's method, and our own script averages over energy, so counts and shares are approximate.", "A shell's centre is the mean energy of the middle 80% of its filled states, over all its element's atoms, and its marks are the means around their 10% and 90% points. Its count includes its share of the bonds, so a formally empty shell has one too.", "Energies are from the Fermi level, and states are counted down to −12 eV, or −17 for Ga 4s and Ga 4p. A shell may have gaps between its marks, so its centre is a mean and needn't be a level. Weight in a distant band can pull a mark far out, and the centre too.", "Densities of states are of both spins, and are converged to about 5%, except beside narrow peaks and in dips. Those at the Fermi level are averaged over about 0.1 eV, so beside a steep edge they take in its tail."], "caution": "Some of these results are doubtful; see the notes after them.", "structure": {"cell": {"a": 3.005, "b": 7.943, "c": 8.465, "alpha": 62.69, "beta": 80.84, "gamma": 83.02}, "sites": [["Mg", "1a", 0, 0, 0], ["Mg", "2i", 0.0613, 0.0445, 0.3167], ["Mg", "2i", 0.2804, 0.6477, 0.3374], ["Rh", "2i", 0.3988, 0.2548, 0.4428], ["Rh", "2i", 0.4507, 0.7075, 0.9765], ["Ga", "2i", 0.0578, 0.5604, 0.8174]], "relaxed_in": "r²SCAN", "starting_structure": "a calculated one from the Alexandria database"}, "values": {"filled_shells": {"Rh 4d": {"electrons_per_atom": 8.7, "centre_eV": -2.26, "lower_mark_eV": -4.0, "upper_mark_eV": -1.1}, "Ga 4s": {"electrons_per_atom": 1.2, "centre_eV": -7.1, "lower_mark_eV": -9.5, "upper_mark_eV": -2.4}, "Ga 4p": {"electrons_per_atom": 2.4, "centre_eV": -3.71, "lower_mark_eV": -7.1, "upper_mark_eV": -0.8}}, "states_at_the_fermi_level_per_eV_per_atom": 0.25, "mean_states_per_eV_per_atom_in_ranges_from_the_fermi_level": {"−1.5 to 0 eV": 0.71, "−0.3 to 0 eV": 0.26, "0 to 0.3 eV": 0.24, "0 to 1.5 eV": 0.3}, "shares_at_the_fermi_level_percent": {"Rh 4d": 36, "Ga 4p": 21, "Ga 4s": 2, "the rest": 41}, "states_at_the_fermi_level_per_eV_per_atom_of_its_element": {"Rh 4d": 0.25, "Ga 4s": 0.027, "Ga 4p": 0.29}}, "ground_state": {"method": "r²SCAN", "program": "our DFT code", "energy_above_hull_meV_per_atom": 38, "magnetic_order": "none"}, "notes_on_the_results": {"notes": ["Within 1.5 eV of the Fermi level the density of states, per eV and atom and averaged over about 0.1 eV, is highest (1.48) at −1.35 eV. Within 1.5 eV of the Fermi level it is lowest (0.24) at +0.20 eV.", "The rest of the states lies in shells that aren't named, such as most elements' outer s, or in no orbital, as between the atoms. At the Fermi level it is so large that the named shells are a poor description. Most metals' empty p shells aren't projected on, so their neighbours' counts and shares take in part of that weight."]}, "run_times": {"this_property": ["Our DFT code, r²SCAN single point with density of states (11 atoms, 300 k-points, 1,980-point k-mesh for the density of states): 63 s on 16 vCPUs (AMD EPYC)."]}}